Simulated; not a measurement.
{"formula": "Y3AmV4O16", "space_group": "C222", "property": "band gap", "method": {"name": "HSE06, without phonons or spin–orbit coupling", "program": "our DFT code", "known_error": "We have no test on such magnets, and in our tests on four magnetic dioxides of actinides HSE06 missed the measured gap by 0.3 eV on average."}, "notes": ["Whether the gap is direct is left open, since the calculated cell is nearly 2 copies of a smaller one, whose bands it folds together.", "With americium this gap may depend on the code: in our one test, of its diiodide, VASP's was 0.4 eV narrower than our DFT code's.", "Spin–orbit coupling, which is left out, splits a partly filled f shell, and may change this gap markedly.", "The remaining notes are on the crystal's structure and ground state.", "Nearly all the compounds of Am from which the hull is built are copies of like elements' compounds, so a missing competing phase is likelier than usual.", "A partly filled 5f shell has several states in r²SCAN, and a calculation can end in one that is up to 0.1 eV per atom above the lowest, with another gap and another ranking of the magnetic orders. In our tests against measurement, r²SCAN bound trivalent americium too weakly, by about 0.8 eV for each Am atom, and tetravalent by 0.4. So it can make americium divalent where it really isn't.", "The ground state's moments on americium are the spins alone, without the orbital moments that spin–orbit coupling brings. In trivalent americium, the usual kind, the orbital moment cancels the spin, so americium may really have no moment.", "r²SCAN puts the filled 5f levels of americium too high and the empty ones too low, so the real gap may be much wider than r²SCAN's, as it was by 1.5 to 2 eV in our tests of three dioxides.", "r²SCAN can choose the wrong magnetic order, or give one to a crystal that really has none."], "caution": "The crystal's structure or ground state is in some doubt; see the notes after the results.", "values": {"band_gap_eV": 2.91, "gap_type": null, "least_direct_gap_eV": null, "band_gap_with_spin_orbit_eV": null}, "structure": {"cell": {"a": 6.317, "b": 10.115, "c": 10.171}, "sites": [["Y", "2a", 0, 0, 0], ["Y", "4k", 0.25, 0.25, 0.2475], ["Am", "2c", 0.5, 0, 0.5], ["V", "2b", 0, 0.5, 0], ["V", "2d", 0, 0, 0.5], ["V", "4k", 0.25, 0.25, 0.7551], ["O", "8l", 0.0749, 0.3405, 0.6641], ["O", "8l", 0.0764, 0.1577, 0.8452], ["O", "8l", 0.1689, 0.094, 0.4078], ["O", "8l", 0.1729, 0.4083, 0.0915]], "relaxed_in": "r²SCAN", "starting_structure": "a guess, made by putting other elements into another crystal's structure, with its cell estimated from like compounds, by learned potentials and a fit to DFT's volumes"}, "ground_state": {"method": "r²SCAN", "program": "our DFT code", "energy_above_hull_meV_per_atom": 2, "band_gap_eV": 0.68, "band_gap_with_spin_orbit_eV": 0.55, "magnetic_order": "ferromagnetic", "kind_of_order_is_decided_in_this_method": false}, "notes_on_the_results": {"notes": ["HSE06 with spin–orbit coupling isn't set up here for magnets. The change that the coupling makes in r²SCAN would leave a gap of 2.78 eV, but what it does to this partly filled shell there needn't hold in HSE06.", "The remaining notes are on the crystal's structure and ground state.", "The magnetic order is undecided, since the lowest states are too close to rank with confidence."]}, "run_times": {"this_property": ["Our DFT code, HSE06 single point with band energies, 2 runs (24 atoms, 24 k-points, bands at 4 k-points, spin-polarised): 3.8 to 7.0 min each on 16 vCPUs.", "Our DFT code, PBEsol+U single point, 2 runs (24 atoms, 12 k-points, spin-polarised): 24 to 40 s each on 4 vCPUs (Intel Xeon).", "Our DFT code, PBEsol+U search for the lowest filling of the orbitals (24 atoms, 12 k-points, spin-polarised, light settings): 2.2 min on 4 vCPUs (Intel Xeon).", "Together these used 3.1 vCPU-hours."]}}